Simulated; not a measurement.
{"formula": "YIrSi2", "space_group": "Immm", "property": "surface energy and work function", "of": {"face": "(1 0 3)", "termination": "YSi2, with 2 Si at 0.40 Å beneath it as cut"}, "method": {"name": "r²SCAN on a slab", "program": "our DFT code", "known_error": "In our r²SCAN tests, work functions were 0.2 eV too low on average and up to 0.7 (37 faces of 16 crystals), and five elements' mean surface energies within 21% of measurement; compounds' are untested."}, "notes": ["The surface stress is rough: in our test on one face of a metal, it went from 0.8 to 1.9 N/m with the mesh and the thickness.", "The cut breaks 20.8 Y–Si (2.88 to 3.28 Å), 9.2 Y–Ir (3.10 to 3.16 Å), 4.6 Ir–Si (2.40 Å) and 2.3 Si–Si (2.37 to 2.44 Å) bonds per nm², for the two new faces together.", "The slab is bare and stoichiometric. A learned potential (PET-OMat) chose its cut and starting positions, from which r²SCAN relaxed it. A reconstruction may have been missed, and no other thickness was tried.", "The values leave out spin–orbit coupling."], "structure": {"cell": {"a": 4.182, "b": 8.602, "c": 15.744}, "sites": [["Y", "4g", 0, 0.2431, 0], ["Y", "4i", 0, 0, 0.2058], ["Ir", "8l", 0, 0.2474, 0.3545], ["Si", "4i", 0, 0, 0.4226], ["Si", "4j", 0.5, 0, 0.0752], ["Si", "8l", 0, 0.3452, 0.201]], "relaxed_in": "r²SCAN", "starting_structure": "a calculated one, made by putting other elements into a structure from the Materials Project or the Crystallography Open Database and relaxing it with the learned potential PET-OMat", "slab": {"atoms": 64, "thickness_A": 13.1, "surface_cell": {"a": 8.6, "b": 10.95, "gamma": 113.1}}}, "values": {"surface_energy_J_per_m2": 1.43, "work_function_eV": 3.93, "tensile_surface_stress_averaged_over_directions_N_per_m": 1.3, "outer_atoms_move_out_from_slab_middle_A": {"Y": -0.11, "Si": -0.17}}, "ground_state": {"method": "r²SCAN", "program": "our DFT code", "energy_above_hull_meV_per_atom": 18, "magnetic_order": "none"}, "notes_on_the_results": {"notes": ["The remaining notes are on the crystal's structure and ground state.", "An estimate puts this formula's other structure higher. It rests on a stored DFT result in ABINIT's r²SCAN, shifted by a fit to the scale of our DFT code's r²SCAN. Only the shift depends on a structure that a learned potential relaxed."]}, "run_times": {"this_property": ["The learned potential PET-OMat, first guess at the structure, which DFT may not use (16 atoms): 13 s on 4 vCPUs (AMD EPYC).", "The learned potential PET-OMat, screening and relaxations of candidate slabs, 3 runs (at most 112 atoms): from 30 s (1 face) to 5.4 min (14 faces) on 16 vCPUs, summing to 6.8 min.", "Our DFT code, r²SCAN relaxation in a fixed cell (64 atoms, 25 k-points, cell with vacuum, 6 steps): 6 s on one H100 GPU.", "Our DFT code, r²SCAN relaxation in a fixed cell, 3 runs (cell with vacuum): from 40 s (64 atoms, 25 k-points, 7 steps) to 2.2 min (80 atoms, 15 k-points, 7 steps) on 16 vCPUs, summing to 3.6 min.", "Our DFT code, r²SCAN single point (64 atoms, 49 k-points, cell with vacuum): 4 s on one H100 GPU.", "Our DFT code, r²SCAN single point (16 atoms, 980 k-points): 76 s on 4 vCPUs (AMD EPYC 9R45).", "Our DFT code, r²SCAN single point, 6 runs: from 42 s (80 atoms, 28 k-points, cell with vacuum) to 2.5 min (16 atoms, 868 k-points) on 16 vCPUs, summing to 8.1 min.", "Together these used 5.0 vCPU-hours and 10 s of an H100.", "These runs were for 4 cuts of its faces together."]}}